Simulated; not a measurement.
{"formula": "CdGeP2", "space_group": "I-42d", "property": "lattice thermal conductivity", "of": {"temperature_K": 600}, "method": {"name": "the phonons' Boltzmann equation with three-phonon, four-phonon and isotope scattering, and wave-like tunnelling between branches, on forces from r²SCAN", "program": "The DFT code, phono3py 4.13 and FourPhonon 1.3, with our own scripts for the force constants", "known_error": "In our test of r²SCAN near 300 K on 44 crystals that are bonded in three dimensions, it lay typically 13% above single crystals' measured values and 50% above polycrystals', and one in ten was off by a factor of 2."}, "notes": ["The conductivity is a mean over directions, for the perfect lattice as it is at 0 K, whether or not that survives to this temperature.", "The force constants were fitted to the forces in 140 randomly displaced supercells, with Born charges found by perturbation theory with r²SCAN.", "The strongest bonds set the cubic forces' share, which says little of a loosely held atom.", "The carriers' medians are weighted by the heat that each mode carries, and that of the free path needn't be the product of the other two. These medians follow whichever modes still carry the heat, so more scattering can raise them.", "Branches are counted from the lowest at each wavevector.", "The phonons' mesh has 1,210 wavevectors, and a listed mode's share of the heat is that of all its equivalent wavevectors together. The modes nearest Γ also stand for the longer waves that the mesh misses, so their shares, and those of the lowest frequencies, depend on the mesh. The four-phonon rates are sampled at random, so the lifetime and share of a mode that is scattered mostly that way can be far off.", "Tunnelling between branches is in the conductivity, and is left out of the shares of the heat and of the medians. Tunnelling isn't calculated again for any figure in grains, with one isotope or without four-phonon scattering.", "The grains' walls are taken to scatter every phonon.", "Wavevectors q are in the reciprocal axes of the conventional cell.", "The remaining notes are on the crystal's structure and ground state.", "The gap in r²SCAN is typically 20 to 30% too narrow, by our tests."], "structure": {"cell": {"a": 5.76, "c": 10.828}, "sites": [["Cd", "4a", 0, 0, 0], ["Ge", "4b", 0, 0, 0.5], ["P", "8d", 0.2834, 0.25, 0.125]], "relaxed_in": "r²SCAN", "starting_structure": "a measured one from the Crystallography Open Database"}, "values": {"conductivity_W_per_m_K": 6.1, "conductivity_by_axis_W_per_m_K": {"a": 6.1, "b": 6.1, "c": 6.2}, "isotopically_pure_conductivity_W_per_m_K": 6.2, "conductivity_in_100_nm_grains_W_per_m_K": 2.8, "lattice_thermal_diffusivity_mm2_per_s": 3.4, "isochoric_heat_capacity_MJ_per_m3_K": 1.79, "heat_carriers": {"median_free_path_nm": 150, "median_speed_km_per_s": 2.6, "median_lifetime_ps": 53, "percent_of_heat_capacity_that_carries_half_the_heat": 0.45}, "frequency_below_which_heat_is_carried_cm-1": {"50%": 38, "90%": 97}, "percent_of_heat_by_frequency_cm-1": {"0 to 20": 14, "20 to 40": 41, "40 to 60": 26, "60 to 80": 7, "80 to 100": 2, "100 to 120": 2, "120 to 140": 3, "over 140": 4}, "percent_of_heat_by_branch": {"1": 31, "2": 27, "3": 24, "4": 2, "5": 3, "6": 2, "7 to 24": 10}, "modes_that_carry_the_most_heat": [{"branch": 3, "at": "q = (1/11, 0, 0)", "equivalent_wavevectors": 4, "frequency_cm-1": 26, "speed_km_per_s": 4.9, "lifetime_ps": 150, "percent_of_heat": 7.6}, {"branch": 3, "at": "q = (1/11, 0, 1/5)", "equivalent_wavevectors": 8, "frequency_cm-1": 42, "speed_km_per_s": 4.8, "lifetime_ps": 48, "percent_of_heat": 4.6}, {"branch": 3, "at": "q = (0, 0, 1/5)", "equivalent_wavevectors": 2, "frequency_cm-1": 29, "speed_km_per_s": 4.5, "lifetime_ps": 160, "percent_of_heat": 4.2}, {"branch": 1, "at": "q = (1/11, 0, 1/5)", "equivalent_wavevectors": 8, "frequency_cm-1": 18, "speed_km_per_s": 2.2, "lifetime_ps": 190, "percent_of_heat": 4.0}, {"branch": 2, "at": "q = (1/11, 0, 0)", "equivalent_wavevectors": 4, "frequency_cm-1": 17, "speed_km_per_s": 3.1, "lifetime_ps": 150, "percent_of_heat": 3.1}, {"branch": 3, "at": "q = (1/11, 1/11, 0)", "equivalent_wavevectors": 4, "frequency_cm-1": 39, "speed_km_per_s": 5.0, "lifetime_ps": 61, "percent_of_heat": 2.9}, {"branch": 2, "at": "q = (1/11, 0, 1/5)", "equivalent_wavevectors": 8, "frequency_cm-1": 27, "speed_km_per_s": 3.1, "lifetime_ps": 66, "percent_of_heat": 2.7}, {"branch": 1, "at": "q = (1/11, 0, 0)", "equivalent_wavevectors": 4, "frequency_cm-1": 16, "speed_km_per_s": 3.0, "lifetime_ps": 120, "percent_of_heat": 2.3}], "heat_capacity_weighted_anharmonic_linewidth_percent_of_frequency": 1.6, "cubic_forces_at_classical_thermal_displacements_percent_of_harmonic": 24, "four_phonon_percent_of_heat_carrying_phonons_scattering": 21, "tunnelling_percent_of_conductivity": 2}, "ground_state": {"method": "r²SCAN", "program": "dft", "energy_above_hull_meV_per_atom": 0, "magnetic_order": "none"}, "notes_on_the_results": {"notes": ["The conductivity would be 28% higher without four-phonon scattering, and 1% lower in the relaxation-time approximation.", "Our own correction for the longest sound waves, which phono3py's mesh samples poorly, gives 16% of the conductivity.", "A separate calculation of its harmonic spectrum, by frozen waves, found no imaginary mode at its own wavevectors."]}, "run_times": {"this_property": ["Drawing of randomly displaced supercells: 1 s on 4 vCPUs (AMD EPYC).", "r²SCAN single point, 54 runs: from 7 s (40 atoms, 9 k-points) to 38 s (40 atoms, 2×2×2 k-mesh) on 16 vCPUs, summing to 14 min.", "r²SCAN single point, 90 runs: from 9 s (24 atoms, 9 k-points) to 60 s (32 atoms, 12 k-points) on 4 vCPUs, summing to 41 min.", "r²SCAN DFPT permittivity and Born charges with their ground state, 2 runs (8 atoms): 2.7 min (147 k-points, 256-point k-mesh for the field's response in a reduced basis) and 15 min (600 k-points, 1,152-point k-mesh for the field's response in a reduced basis) on 16 vCPUs (Intel Xeon).", "phono3py and FourPhonon, phonon Boltzmann transport with three-phonon scattering and randomly sampled four-phonon processes, after a fit of force constants to given forces (8 atoms, 1,210 three-phonon q-points): 2.8 min on 16 vCPUs (Intel Xeon).", "Together these used 12 vCPU-hours."]}}